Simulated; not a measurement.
{"formula": "V5Ni4Pd", "space_group": "P4/mmm", "property": "orbital make-up of the electronic states", "method": {"name": "r²SCAN, with Löwdin's projections of the states", "program": "our DFT code", "known_error": "In our tests on 61 crystals, our DFT code and VASP agreed within 0.05 eV on a centre and 1 point on a share nine times in ten, but another choice of orbitals often changes a share by 10 to 60% of itself, and typically moves a centre by 0.1 eV, or by 0.3 for an early metal's d and 0.7 for a metal's p."}, "notes": ["Our DFT code projects the states on free atoms' orbitals, made orthogonal by Löwdin's method, and our own script averages over energy, so counts and shares are approximate.", "A shell's centre is the mean energy of the middle 80% of its filled states, over all its element's atoms, and its marks are the means around their 10% and 90% points. Its count includes its share of the bonds, so a formally empty shell has one too.", "Energies are from the Fermi level, and states are counted down to −12 eV, or −17 for V 3d. A shell may have gaps between its marks, so its centre is a mean and needn't be a level. Weight in a distant band can pull a mark far out, and the centre too.", "Densities of states are of both spins, and are converged to about 5%, except beside narrow peaks and in dips. Those at the Fermi level are averaged over about 0.1 eV, so beside a steep edge they take in its tail.", "The rest of the states lies in shells that aren't named, such as most elements' outer s, or in no orbital, as between the atoms. Most metals' empty p shells aren't projected on, so their neighbours' counts and shares take in part of that weight."], "caution": "The crystal's structure or ground state is in some doubt; see the notes after the results.", "values": {"filled_shells": {"V 3d": {"electrons_per_atom": 4.0, "centre_eV": -1.87, "lower_mark_eV": -4.2, "upper_mark_eV": -0.3}, "Ni 3d": {"electrons_per_atom": 8.8, "centre_eV": -2.47, "lower_mark_eV": -3.8, "upper_mark_eV": -1.1}, "Pd 4d": {"electrons_per_atom": 9.2, "centre_eV": -3.96, "lower_mark_eV": -5.7, "upper_mark_eV": -1.8}}, "states_at_the_fermi_level_per_eV_per_atom": 0.81, "mean_states_per_eV_per_atom_in_ranges_from_the_fermi_level": {"−1.5 to 0 eV": 1.21, "−0.3 to 0 eV": 0.91, "0 to 0.3 eV": 0.87, "0 to 1.5 eV": 0.9}, "shares_at_the_fermi_level_percent": {"V 3d": 56, "Ni 3d": 33, "Pd 4d": 4, "the rest": 8}, "states_at_the_fermi_level_per_eV_per_atom_of_its_element": {"V 3d": 0.91, "Ni 3d": 0.66, "Pd 4d": 0.29}}, "structure": {"cell": {"a": 2.559, "c": 18.605}, "sites": [["V", "1a", 0, 0, 0], ["V", "2g", 0, 0, 0.1953], ["V", "2g", 0, 0, 0.3902], ["Ni", "2h", 0.5, 0.5, 0.0978], ["Ni", "2h", 0.5, 0.5, 0.2937], ["Pd", "1d", 0.5, 0.5, 0.5]], "relaxed_in": "r²SCAN", "starting_structure": "a calculated one from the Alexandria database"}, "ground_state": {"method": "r²SCAN", "program": "our DFT code", "energy_above_hull_meV_per_atom": 51, "magnetic_order": "antiferromagnetic"}, "notes_on_the_results": {"notes": ["Within 1.5 eV of the Fermi level the density of states, per eV and atom and averaged over about 0.1 eV, is highest (1.57) at −1.20 eV. Within 1.5 eV of the Fermi level it is lowest (0.57) at +1.40 eV.", "The remaining notes are on the crystal's structure and ground state.", "DFT often gives a metal weak moments that the real one lacks, so this one's may not be real."]}, "run_times": {"this_property": ["Our DFT code, r²SCAN single point with density of states (20 atoms, 300 k-points, 1,296-point k-mesh for the density of states, spin-polarised): 2.9 min on 16 vCPUs (AMD EPYC)."]}}